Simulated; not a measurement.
{"formula": "Ba2MgNpO6", "space_group": "Fm-3m", "property": "effective masses", "method": {"name": "r²SCAN without spin–orbit coupling or phonons, as the bare bands' conductivity masses, averaged over each edge's carriers at 300 K", "program": "Our DFT code and BoltzTraP2 26.3.1"}, "notes": ["The distance to the next band is the least at one k-point, among the states within 0.1 eV of the edge.", "The masses are averaged over magnetic domains.", "The moments are held in their order, which a real crystal may have lost at 300 K. Another order, even of nearly the same energy, can halve or double a heavy mass.", "Values are capped at 50 mₑ. A heavier mass is only rough, and the interpolation's noise can make it far too light.", "In reality an actinide's 5f bands are much changed by spin–orbit coupling and by correlation, which are left out, so the figures for any edge that is made of them are only a rough guide.", "The remaining notes are on the crystal's structure and ground state.", "A partly filled 5f shell has several states in r²SCAN, and a calculation can end in one that is up to 0.1 eV per atom above the lowest, with another gap and another ranking of the magnetic orders.", "The ground state's moments on neptunium are the spins alone, without the orbital moments that spin–orbit coupling brings. The real moments on neptunium, and their order, may be quite different, or they may vanish.", "r²SCAN puts the filled 5f levels of neptunium too high and the empty ones too low, so the real gap may be much wider than r²SCAN's, as it was by 1.5 to 2 eV in our tests of three dioxides.", "With spin–orbit coupling a gap in r²SCAN is usually too narrow, so it needn't be nearer the real one than the gap without.", "r²SCAN can choose the wrong magnetic order, or give one to a crystal that really has none."], "caution": "Some of these results are doubtful; see the notes after them.", "values": {"electron_mass_mₑ": 24, "electron_density_of_states_mass_mₑ": 24, "effective_density_of_conduction_states_at_300_K_per_cm3": 3e+21, "distance_to_the_next_conduction_band_of_its_spin_eV": 0.0, "hole_mass_mₑ": "over 50", "hole_density_of_states_mass_mₑ": 35, "effective_density_of_valence_states_at_300_K_per_cm3": 5.2e+21, "distance_to_the_next_valence_band_of_its_spin_eV": 0.57}, "structure": {"cell": {"a": 8.355}, "sites": [["Ba", "8c", 0.25, 0.25, 0.25], ["Mg", "4a", 0, 0, 0], ["Np", "4b", 0.5, 0.5, 0.5], ["O", "24e", 0.2528, 0, 0]], "relaxed_in": "r²SCAN", "starting_structure": "a calculated one from the Alexandria database"}, "ground_state": {"method": "r²SCAN", "program": "our DFT code", "energy_above_hull_meV_per_atom": 0, "magnetic_order": "antiferromagnetic"}, "repeats": [{"of": "a calculation of effective masses", "report": ["Carrier masses, on the structure that our DFT code relaxed, by BoltzTraP2 on VASP's bands in r²SCAN without spin–orbit coupling, whose gap is 2.34 eV. They are averaged over the carriers in all of a band edge's valleys at 300 K, with one relaxation time, and over magnetic domains. The figures below are only a guide, and don't count as a repeat, whether they agree or not.", "Electrons: 23.8 mₑ in all directions. Their density-of-states mass, with all bands and valleys, is 23.0 mₑ. At the edge's own wavevector, the next band of its spin lies 0.03 eV higher. Among the states within 0.1 eV of the edge, that vertical distance falls to zero.", "Holes: 980 mₑ in all directions. Their density-of-states mass, with all bands and valleys, is 35.2 mₑ. At the edge's own wavevector, the next band of its spin lies 0.59 eV lower. Among the states within 0.1 eV of the edge, that vertical distance is no smaller.", "A mass over 50 mₑ is only rough, and the interpolation's noise can make it far too light.", "The magnetic cell is twice as large as the crystal's primitive cell. That folds the bands, so the next band can be the same one, brought from another wavevector.", "The interpolation failed this tool's checks on a uniform k-mesh of 245 points, so these masses are from one of 3,872, with any finer points near the band edges.", "Each run chooses its own uniform k-mesh, which here has 3,872 points, so part of any difference from another run may be the mesh's.", "In reality an actinide's 5f bands are much changed by spin–orbit coupling and by correlation, which are left out, so the figures for any edge that is made of them are only a rough guide.", "VASP's mean masses are 23.8 mₑ for electrons and over 50 for holes. These masses aren't settled, since they fail this tool's usual checks: the holes' interpolated slopes are too far from the calculated ones."], "run_times": {"this_calculation": ["BoltzTraP2, band interpolation and Boltzmann transport, 3 runs (20 atoms, 18 bands): from 4 s (59 irreducible k-points) to 22 s (874 irreducible k-points) on 4 vCPUs (Intel Xeon), summing to 33 s.", "BoltzTraP2, band interpolation and Boltzmann transport (20 atoms, 18 bands, 3,356 irreducible k-points): 15 min on 32 vCPUs (Intel Xeon)."]}}], "notes_on_the_results": {"notes": ["Holes: 1000 mₑ in all directions. Their density-of-states mass, with all bands and valleys, is 35.2 mₑ. At the edge's own wavevector, the next band of its spin lies 0.57 eV lower. Among the states within 0.1 eV of the edge, that vertical distance is no smaller.", "HSE06 puts a band edge in another valley, so the masses may differ from these.", "The gap of these bands, 2.34 eV, is well under HSE06's, 4.11, so their edges may be other states than the real ones, or have other shapes.", "The magnetic cell is twice as large as the crystal's primitive cell. That folds the bands, so the next band can be the same one, brought from another wavevector."], "on_the_method": {"known_error": "We have no test on magnets or on bands as narrow as its electrons' and holes', whose masses depend strongly on the functional, and whose real carriers often hop as small polarons."}}, "run_times": {"this_property": ["Our DFT code, r²SCAN single point with band energies, 4 runs (20 atoms, 216 k-points, spin-polarised): from 24 s (bands at 30 k-points) to 2.1 min (bands at 320 k-points) on 16 vCPUs, summing to 4.2 min.", "BoltzTraP2, band interpolation and Boltzmann transport (20 atoms, 18 bands, 86 irreducible k-points): 5 s on 4 vCPUs (Intel Xeon).", "Together these used 68 vCPU-minutes."]}}